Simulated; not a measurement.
{"material": "amorphous La₅₈Hf₃₃Al₉ oxide", "family": "amorphous high-κ oxides", "design": {"base": "La", "second": "Al", "second_percent": 9, "third": "Hf", "third_percent": 33, "fourth": null, "fourth_percent": 0, "nitrogen": 0}, "nominal_atomic_percent": {"Al": 3.38, "Hf": 12.38, "La": 21.76, "O": 62.48}, "method": "One cell of this glass, which learned potentials quenched from the melt and DFT then relaxed. One cell's values scatter about the glass's. Springs kept the hot anions from pairing. So fast a quench leaves more disorder than a real glass has, and the composition may really crystallise or unmix. VASP then calculated the cells in r²SCAN+rVV10 at one k-point, without spin. A cell counts as relaxed if no force is over 0.15 eV/Å. A learned potential proposes how the ions follow a strain or a field, and directions in which it slides are pinned. That can leave one cell's modulus a fifth too high. The moduli are Voigt's averages, an upper bound. Neighbours are counted within 1.32 times the cation's usual distance to its three nearest anions, and their means are over the cations. The mean bond length averages each kind of bond's median. The formation energy is from the elements' crystals and molecules, whose runs had their own cutoff and k-meshes, with no correction. The electrons' responses are plain r²SCAN's. The spectrum is of independent electrons on a finer mesh, with the empty bands raised by HSE06's shift. Tauc's line is fitted where α is 30,000 to 200,000 per cm, and no gap is given where it ends well below the cells' lowest transitions. The index is at 633 nm, from ε∞ in a finite field, with that spectrum's dispersion.", "check_against_measurements": {"summary": "Against measurements on dense films and bulk glasses of oxides and oxynitrides, this method's mean error, and its root-mean-square error in a change, were: density 1% low and 5% (45 cases); Young's modulus 18% low and 21% (29 cases); index 1% high and 3% (34 cases); dielectric constant κ 3% low and 37% (76 cases); Tauc gap 13% low and 23% (31 cases, and 1 with no value). Over amorphous materials of all sorts, they were 1% high and 2% for 50 bond lengths, and 1% high and 13% for 53 coordination numbers. No formation energy or thermal conductivity was compared.", "properties": {"density": {"bar": "met", "least_change_taken_as_resolved": "12%"}, "Young's modulus": {"bar": "missed, with an error in a change of 21% (23% among films), against a bar of 11% and 64% for predicting no change", "least_change_taken_as_resolved": "26%"}, "refractive index": {"bar": "missed, with an error in a change of 4.1% among films, against a bar of 3.5% and 19% for predicting no change", "least_change_taken_as_resolved": "7%"}, "dielectric constant κ": {"bar": "missed, with an error in a change of 37% (45% among films), against a bar of 15% and 90% for predicting no change", "least_change_taken_as_resolved": "57%"}, "Tauc gap": {"bar": "missed, with an error in a change of 23%, against a bar of 9% and 39% for predicting no change", "least_change_taken_as_resolved": "26%"}, "mean bond length": {"bar": "missed, with an error in a change of 2.7% among films, against a bar of 2% and 22% for predicting no change", "least_change_taken_as_resolved": "4%"}, "mean coordination number": {"bar": "missed, with an error in a change of 13% (15% among films), against a bar of 10% and 69% for predicting no change", "least_change_taken_as_resolved": "17%"}}}, "known_limit": "In the comparison with measurements, five of nine films with much La or Zr had a calculated κ of 1.6 to 1.8 times the measured one, though two of LaLuO₃ had a third too little. So a rise in κ that comes from adding either may not be real.", "atoms_in_the_cell": {"Al": 4, "Hf": 12, "La": 22, "O": 63}, "density_g_per_cm3": 6.969, "youngs_modulus_gpa": 100.094, "mean_coordination": 6.237, "mean_bond_length_angstrom": 2.296, "formation_energy_ev_per_atom": -3.69, "static_dielectric_constant": 20.984, "refractive_index": 2.042, "tauc_gap_ev": 5.217, "bulk_modulus_gpa": 103.536, "shear_modulus_gpa": 37.38, "electronic_dielectric_constant": 4.048, "hse06_gap_between_levels_at_gamma_ev": 4.985, "failures": [], "structure_from_the_learned_potential": {"cubic_cell_side_angstrom": 11.477, "positions_angstrom": {"Al": [[2.392, 2.228, 10.994], [6.687, 11.008, 8.279], [7.747, 4.918, 8.658], [4.82, 7.535, 4.146]], "Hf": [[8.173, 4.196, 0.109], [2.035, 7.18, 3.335], [8.086, 8.728, 3.672], [10.297, 0.114, 3.277], [5.226, 10.096, 2.274], [3.888, 9.376, 7.154], [1.379, 6.576, 8.047], [9.849, 8.013, 8.662], [3.471, 1.14, 8.252], [10.612, 6.865, 4.934], [9.15, 2.144, 9.011], [0.686, 2.627, 7.788]], "La": [[0.871, 9.882, 5.925], [3.156, 1.073, 4.495], [10.697, 1.734, 0.456], [8.284, 10.823, 0.079], [2.7, 4.438, 5.553], [6.67, 7.269, 11.058], [5.741, 1.88, 10.997], [6.708, 7.402, 6.936], [1.615, 10.507, 1.729], [0.59, 3.99, 2.703], [9.172, 11.043, 6.576], [9.701, 3.156, 5.603], [4.357, 10.125, 10.322], [6.142, 2.726, 6.62], [0.025, 4.765, 10.395], [0.696, 10.793, 9.569], [4.242, 4.735, 9.302], [10.234, 8.071, 1.011], [7.986, 5.38, 3.209], [7.1, 1.6, 3.182], [2.788, 7.367, 0.142], [4.236, 4.507, 1.927]], "O": [[0.601, 8.22, 4.408], [2.181, 6.04, 9.881], [2.321, 2.79, 9.211], [3.867, 3.195, 0.068], [11.033, 7.118, 6.93], [5.154, 8.856, 0.659], [9.839, 0.337, 10.001], [9.999, 4.077, 1.007], [8.306, 6.66, 8.56], [6.715, 4.852, 10.197], [8.17, 6.134, 0.813], [1.176, 3.333, 0.389], [7.677, 0.952, 7.831], [2.81, 3.287, 3.382], [11.232, 1.875, 2.766], [1.115, 8.109, 1.749], [1.033, 5.766, 4.419], [1.46, 0.78, 7.727], [8.309, 3.522, 7.604], [6.203, 5.138, 7.602], [2.159, 8.295, 7.227], [8.625, 7.498, 5.405], [5.061, 11.251, 7.64], [10.33, 1.625, 7.349], [6.54, 10.063, 3.762], [2.128, 9.549, 11.075], [4.7, 6.071, 0.096], [3.077, 5.657, 7.43], [9.086, 1.104, 4.67], [11.074, 2.609, 9.579], [2.187, 5.765, 1.841], [10.744, 10.449, 1.474], [6.485, 7.219, 3.64], [9.639, 7.329, 3.08], [6.785, 3.61, 1.581], [3.564, 2.373, 6.587], [3.815, 6.084, 4.045], [8.101, 8.979, 1.656], [3.035, 10.533, 5.723], [9.075, 8.68, 10.421], [6.123, 0.121, 1.258], [0.729, 11.175, 3.972], [7.607, 9.65, 7.592], [8.892, 0.748, 1.899], [9.174, 4.351, 9.775], [0.718, 3.072, 5.807], [5.066, 8.466, 8.671], [3.747, 8.492, 3.064], [2.865, 10.482, 8.586], [4.857, 8.198, 5.765], [0.499, 4.718, 8.035], [5.126, 2.496, 8.776], [5.396, 1.6, 4.644], [9.514, 9.984, 4.391], [10.678, 9.727, 7.886], [1.301, 0.775, 11.42], [6.524, 11.092, 10.014], [11.368, 7.243, 9.633], [7.531, 3.582, 4.596], [3.671, 0.882, 10.338], [3.685, 11.296, 2.526], [8.126, 2.193, 10.855], [10.037, 5.016, 4.292]]}}, "structure_relaxed_by_dft": {"cubic_cell_side_angstrom": 11.458, "positions_angstrom": {"Al": [[2.4, 2.211, 10.984], [6.658, 11.001, 8.262], [7.744, 4.912, 8.619], [4.813, 7.516, 4.156]], "Hf": [[8.178, 4.217, 0.081], [2.042, 7.174, 3.339], [8.082, 8.711, 3.678], [10.253, 0.099, 3.255], [5.226, 10.073, 2.289], [3.878, 9.367, 7.157], [1.381, 6.578, 8.04], [9.831, 7.983, 8.637], [3.483, 1.138, 8.249], [10.61, 6.868, 4.937], [9.133, 2.133, 8.978], [0.684, 2.595, 7.756]], "La": [[0.863, 9.912, 5.934], [3.131, 1.086, 4.494], [10.671, 1.739, 0.46], [8.267, 10.79, 0.069], [2.657, 4.441, 5.57], [6.678, 7.284, 10.995], [5.759, 1.885, 10.986], [6.689, 7.386, 6.895], [1.604, 10.472, 1.731], [0.594, 3.98, 2.698], [9.127, 10.996, 6.555], [9.705, 3.097, 5.537], [4.342, 10.119, 10.334], [6.138, 2.707, 6.606], [0.07, 4.732, 10.359], [0.694, 10.776, 9.557], [4.252, 4.726, 9.277], [10.204, 8.03, 0.997], [7.981, 5.365, 3.206], [7.066, 1.595, 3.165], [2.791, 7.347, 0.136], [4.24, 4.492, 1.916]], "O": [[0.641, 8.215, 4.444], [2.177, 6.016, 9.858], [2.304, 2.776, 9.209], [3.865, 3.182, 0.083], [11.004, 7.097, 6.944], [5.15, 8.835, 0.669], [9.829, 0.322, 9.993], [10.02, 4.119, 0.967], [8.253, 6.668, 8.557], [6.718, 4.826, 10.151], [8.146, 6.139, 0.812], [1.188, 3.305, 0.403], [7.664, 0.951, 7.822], [2.815, 3.281, 3.381], [11.115, 1.917, 2.818], [1.091, 8.087, 1.766], [1.012, 5.761, 4.398], [1.469, 0.757, 7.689], [8.313, 3.514, 7.576], [6.201, 5.122, 7.561], [2.129, 8.33, 7.28], [8.625, 7.516, 5.427], [5.051, 11.255, 7.601], [10.318, 1.594, 7.318], [6.552, 10.063, 3.775], [2.092, 9.516, 11.051], [4.709, 6.053, 0.046], [3.089, 5.707, 7.401], [9.015, 1.054, 4.653], [11.059, 2.59, 9.547], [2.21, 5.764, 1.837], [10.711, 10.438, 1.463], [6.489, 7.205, 3.695], [9.637, 7.325, 3.097], [6.779, 3.603, 1.555], [3.547, 2.405, 6.596], [3.808, 6.07, 4.066], [8.077, 8.965, 1.663], [3.024, 10.534, 5.74], [9.056, 8.668, 10.4], [6.089, 0.125, 1.258], [0.717, 11.192, 3.948], [7.557, 9.64, 7.561], [8.858, 0.748, 1.878], [9.181, 4.372, 9.733], [0.721, 3.011, 5.756], [5.062, 8.467, 8.677], [3.757, 8.47, 3.064], [2.884, 10.491, 8.593], [4.822, 8.196, 5.764], [0.559, 4.689, 7.957], [5.133, 2.481, 8.767], [5.376, 1.588, 4.65], [9.54, 9.945, 4.394], [10.651, 9.708, 7.88], [1.302, 0.762, 11.415], [6.5, 11.082, 9.994], [11.328, 7.21, 9.649], [7.516, 3.561, 4.562], [3.668, 0.89, 10.336], [3.669, 11.258, 2.538], [8.15, 2.204, 10.831], [10.01, 5.018, 4.309]]}}, "run_times": ["melt and quench on the learned potential PET-MAD-S 1.6 (with VASP's single points, to correct its pressure), 6 runs (96 to 104 atoms): 8,119 to 9,483 s each on 4 vCPUs (AMD EPYC).", "r²SCAN+rVV10 relaxation in VASP, 6 runs (96 to 104 atoms): 1,183 to 6,062 s each on 16 vCPUs (AMD EPYC, Intel Xeon).", "r²SCAN response to a field in VASP, 4 runs (96 to 101 atoms): 1,207 to 4,452 s each on 16 vCPUs (AMD EPYC, Intel Xeon).", "r²SCAN+rVV10 force constants in VASP, 4 runs (96 to 101 atoms): 1,304 to 3,466 s each on 16 vCPUs (AMD EPYC).", "r²SCAN+rVV10 elastic constants in VASP, 6 runs (96 to 104 atoms): 1,551 to 5,838 s each on 16 vCPUs (AMD EPYC, Intel Xeon).", "HSE06 levels in VASP, 4 runs (96 to 101 atoms): 284 to 907 s each on 16 vCPUs (AMD EPYC, Intel Xeon).", "r²SCAN optical spectrum in VASP, 4 runs (96 to 101 atoms): 1,308 to 2,347 s each on 16 vCPUs (AMD EPYC)."]}